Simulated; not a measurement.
{"formula": "LaCu3Se3", "space_group": "R-3", "property": "refractive index and optical absorption", "method": {"name": "r²SCAN by independent particles, moved to HSE06's gap, without excitons, local fields, phonons or spin–orbit coupling", "program": "dft", "known_error": "In our tests on 54 crystals with direct gaps over 1.2 eV, it missed the refractive index measured below the gap by 3% on average, while Abbe numbers were about a quarter too high, and absorption near the edge was often only half the measured."}, "notes": ["r²SCAN misplaces the f levels of La, so the transitions from or to them are unreliable.", "The onsets share the error of HSE06's gap. In our tests on 80 compounds of Cu or Ag, HSE06 missed the measured gap by 0.35 eV on average, and was usually too narrow.", "The remaining notes are on the crystal's structure and ground state.", "r²SCAN puts Cu's and Ag's filled d levels too high, so such a compound's gap is typically 0.6 to 1.1 eV too narrow, and can close."], "caution": "Some of these results are doubtful; see the notes after them.", "structure": {"cell": {"a": 7.06, "c": 20.625}, "sites": [["La", "6c", 0, 0, 0.1665], ["Cu", "18f", 0.0034, 0.3521, 0.6249], ["Se", "18f", 0.0011, 0.3233, 0.4123]], "relaxed_in": "r²SCAN", "starting_structure": "a calculated one from the Alexandria database"}, "values": {"refractive_index_at_long_wavelengths": 2.97, "electronic_permittivity": 8.8, "refractive_index_at_589_nm": 3.55, "refractive_index_at_589_nm_by_polarisation": {"across c": 3.44, "along c": 3.76}, "birefringence_at_long_wavelengths": 0.144, "birefringence_at_589_nm": 0.318, "abbe_number": null, "onset_of_direct_absorption_at_1_per_μm_eV": 2.26, "onset_above_band_gap_eV": 0.44, "onset_of_direct_absorption_at_10_per_μm_eV": 2.49, "direct_absorption_at_589_nm_per_μm": 0.44, "efficiency_of_an_ideal_solar_cell_0.5_μm_thick_by_direct_absorption_percent": 15.2}, "ground_state": {"method": "r²SCAN", "program": "dft", "energy_above_hull_meV_per_atom": 38, "magnetic_order": "none"}, "notes_on_the_results": {"notes": ["Every transition is moved up by 0.60 eV, which makes the least direct gap 2.06 eV, as in HSE06. The band gap in HSE06 is 1.81 eV, and without phonons nothing is absorbed between the two.", "The transition across r²SCAN's least direct gap, at Γ, is allowed: its Kane energy 2|p|²/m is 1.38 eV, as a mean over polarisations (2.1 across c and 0.00 along c). That is summed over the 2 transitions within about 0.03 eV of the lowest.", "Some polarisation reaches 1 per μm at 2.18 eV, and at 2.26 eV all of them do, a spread of 0.08 eV. By axis, it is first reached at 2.18 eV across c and 2.26 eV along c.", "Up to 9 eV, the mean ε₂, smoothed by 0.1 eV, has peaks of 11 at 2.9 eV, 7.6 at 6.7 eV and 7.2 at 8.3 eV.", "Light of 589 nm lies above the direct gap, so the index there is the real part of a complex one, which we haven't tested and which can change fast with the wavelength. The mean index rises by 0.9021 from 656 to 486 nm, for an Abbe number of 2.8, which doesn't count, since the crystal absorbs at or near those wavelengths.", "Sunlight (AM1.5G) offers 19.3 mA/cm² above the band gap of 1.81 eV, of which a film 500 nm thick on a mirror, with no reflection at its front, absorbs 11.0 by direct transitions. With only the radiative loss of a perfect absorber with that gap, a film's efficiency would be 15.2%.", "Spin–orbit coupling, which is left out, narrows the band gap by 0.05 eV, and may move the onsets by as much."]}, "run_times": {"this_property": ["HSE06 single point (14 atoms, 4×4×4 k-mesh): 39 s on 16 vCPUs (AMD EPYC).", "r²SCAN single point with independent-particle optics, 2 runs (14 atoms, 4×4×4 k-mesh): 27 s (1 k-point for the optics, 45 empty bands) and 30 min (81 empty bands, k·p interpolation between the k-points) on 4 vCPUs (AMD EPYC).", "Together these used 2.2 vCPU-hours."]}}